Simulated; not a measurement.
{"formula": "MgO", "space_group": "Fm-3m", "property": "point defect", "of": {"defect": "Na on Mg's site"}, "method": {"name": "HSE06 supercell at one k-point, with the atoms relaxed from where r²SCAN left them after a search in PBEsol, and corrected for its size, with r²SCAN's changes of energy in a larger supercell of 160 atoms", "program": "VASP 6.6.1, with our DFT code for the band gap and the permittivities, and pydefect 0.10.1 for the correction", "known_error": "Only two deep acceptors' levels were checked, which were 0.06 and 0.13 eV deeper than measured; it binds localised holes less deeply than our study in r²SCAN, by up to 2 eV in the widest gaps; those tests had no larger supercell and no relaxation in the hybrid. This method failed a later check on impurities of many sorts, though it would have passed without the cases in Ge. It missed 11 of 52 measured levels, and we allowed at most a fifth. With each missed one put at a band edge, it was off by 17% of the gap on average, and a guess of mid-gap by 24%. That leaves out 54 more, which it hadn't settled or hadn't been run for. Of the 33 in hosts other than Ge it missed 2, and was off by 9%, against that guess's 24%."}, "notes": ["Charges from +1 to −1 were calculated, in a supercell of 78 atoms whose images lie 9.9 Å apart. There, at one mean-value k-point, away from Γ, VASP relaxed nine defect structures with PBEsol, and then, with r²SCAN, the best at each charge that the defect held. A relaxation stops, often at its first step in the second functional, once it is predicted to gain under 4 meV more in the first or 8 meV in the second, and that gain is counted. One that runs out of steps may have up to 50 meV left. The size correction (after Kumagai and Oba) uses a static permittivity of 9.8.", "Only the nearest neighbours are listed, so longer bonds may be left out.", "The remaining notes are on the crystal's structure and ground state.", "The gap in r²SCAN is typically 20 to 30% too narrow, by our tests."], "caution": "Some of these results are doubtful; see the notes after them.", "structure": {"cell": {"a": 4.204}, "sites": [["Mg", "4a", 0, 0, 0], ["O", "4b", 0.5, 0.5, 0.5]], "relaxed_in": "r²SCAN", "starting_structure": "a measured one from the Crystallography Open Database"}, "values": {"host_band_gap_eV": 6.54, "stable_charges": [0, -1], "further_charges_may_be_stable": true, "transition_levels": [{"charges": "0/-1", "above_valence_band_eV": null, "below_conduction_band_eV": null}]}, "ground_state": {"method": "r²SCAN", "program": "our DFT code", "energy_above_hull_meV_per_atom": 0, "magnetic_order": "none"}, "notes_on_the_results": {"notes": ["VASP then relaxed the perfect cell and three of the defect's structures in HSE06, on the same lattice. The perfect cell's atoms hardly moved. The valence-band top is the perfect cell's highest level, moved by r²SCAN's step from its k-point to the true top, and the gap of 6.5 eV is HSE06's by our DFT code.", "With r²SCAN, VASP also relaxed the states that are stable or nearly so in a larger supercell, of 160 atoms whose images lie 12.6 Å apart, and corrected them likewise. That changed their energies by +0.02 eV at 0 and −0.01 eV at −1. HSE06 wasn't run in that cell, and its energies at those charges are given the same changes.", "As the Fermi level rises through the gap, the defect's charge goes from 0 to −1. (0/−1) isn't settled: at a charge of 0, the study in r²SCAN, with self-interaction taken out, traps its hole, and the hybrid binds it less than that study does, and by under 0.6 eV if at all, starting from a structure from that study. It isn't known whether the defect can turn positive.", "Counting from the valence-band top, the study from r²SCAN's energies, in the same gap, has (0/−1) at 1.17 eV. That study's energy at a charge of 0 isn't plain r²SCAN's, whose self-interaction tends to spread a carrier. The trapped hole's energy is taken from its orbital, as calculated in the same structure without that carrier.", "At a charge of −1, it has 6 O at 2.22 Å, where Mg had 6 O at 2.10 Å.", "The defect's own relaxation in HSE06 gained 0.04 eV at +1 and 0.01 eV at −1. With self-interaction taken out, the study in r²SCAN traps a hole 1.17 eV from the valence-band top, at a charge of 0. Methods can differ by half an eV or more on such a carrier, even on one structure.", "These further numbers aren't settled. A state at a charge of 0 isn't counted, since a carrier is bound less than in r²SCAN with its self-interaction taken out. If it is counted, then by HSE06's own states, at +1, 0 and −1, (0/−1) lies 0.33 eV above the valence-band top. The energy of so spread a hole depends on the cell. At its one k-point, the perfect crystal's highest filled level lies 0.11 eV below the valence-band top, and the hole gains up to 0.18 eV by exchange with itself.", "No starting structure put a second hole into the first one's distortion, so a state with two may lie lower than any here, which would deepen its level or add one.", "HSE06 often makes so wide a gap too narrow, by a few tenths of an eV or, in the widest, by over 2 eV, so levels may lie further from one edge or both than is given, and one just inside the true gap may be missed.", "The functionals r²SCAN, HSE06 and DD-RSH-CAM agree that this defect can turn negative (an acceptor level), but not on whether it can also turn positive (a donor level): in r²SCAN and HSE06 it is stable at a charge of 0 and −1; in DD-RSH-CAM at +1, 0 and −1. A level counts here however deep it is, and needn't dope the crystal. Further charges may be stable in each. The one level that can be compared is (0/−1): r²SCAN and DD-RSH-CAM put it 18% and 21% of the way up their gaps, and differ by 3% of the gap. Levels that aren't settled in HSE06 are left out of this comparison, and the functionals may differ more on those. These results aren't independent: each hybrid starts from r²SCAN's structures and spins and tries no other charge, and r²SCAN takes HSE06's band edges.", "Across a series of dopants on Mg's site in this crystal, r²SCAN and HSE06 mostly agree on the trend of the levels that both give as values. Among 6 dopants, 26 pairs of those levels have the same charges and lie at least 5% of the gap apart in some functional, and both put 25 of these pairs in the same order. That leaves out any level that one of them doesn't settle, on which they may agree less. On whether a dopant can turn positive, negative, both or neither anywhere in the gap, they agree for 7 of the 9 whose stable charges both give. DD-RSH-CAM has too few of those levels to be compared.", "The remaining notes are on the crystal's structure and ground state.", "Learned potentials relaxed some other structures of this formula and put them higher, and DFT didn't calculate them, so one may still be lower."]}, "run_times": {"this_property": ["Our DFT code, r²SCAN single point (2 atoms, 8×8×8 k-mesh): 4 s on 4 vCPUs (Intel Xeon).", "Our DFT code, HSE06 single point (2 atoms, 7×7×7 k-mesh): 2 s on 16 vCPUs (Intel Xeon).", "Our DFT code, r²SCAN single point with band energies (2 atoms, 10×10×10 k-mesh, bands at 4 k-points): 6 s on 4 vCPUs (Intel Xeon).", "Our DFT code, r²SCAN DFPT Γ-point phonons, permittivity and Born charges with their ground state (2 atoms, 8×8×8 k-mesh, further k-points of its own for the field's response): 7 s on 4 vCPUs (Intel Xeon).", "pydefect, finite-size charge corrections, 16 runs: 2 to 4 s each on 4 vCPUs (AMD EPYC), summing to 35 s.", "Its runs, timed or not, include those on the perfect crystal, and the semilocal search for the defect's structures."]}}